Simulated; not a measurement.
{"formula": "InSbS", "space_group": "Cm", "property": "Seebeck coefficient against doping and temperature", "of": {"carriers": "electrons"}, "method": {"name": "Boltzmann equation at a constant relaxation time, on r²SCAN's bands with spin–orbit coupling and without rVV10", "program": "The DFT code and BoltzTraP2 26.3.1", "known_error": "In our tests on 18 doped crystals with gaps under 1 eV in r²SCAN, it missed 76 measured coefficients by 24 μV/K in the median, and nine in ten by under 100."}, "notes": ["BoltzTraP2 interpolated the bands from 544 k-points that symmetry leaves distinct, and misses further points near the edges by about 1 meV.", "Each mass is that of one parabolic band with as many electrons and the same conductivity or Seebeck coefficient. Those are of the electrons alone, and count the undoped crystal's own among them.", "The values without an axis are for grains of all orientations side by side. In so low a symmetry the axes are the conductivity's principal ones, which are found anew at each doping and temperature.", "While one sign of carrier conducts, the coefficient depends on how the relaxation time changes with energy, and not on its length. The second set of values has scattering in proportion to the density of states, which in doped crystals missed measurements by more, nearly always falling short, and sometimes had the wrong sign.", "Doping only moves the Fermi level in the static crystal's bands, which is crude at 10²¹ per cm³. Phonon drag and polarons are left out, and whether the crystal can be so doped or so heated isn't calculated.", "The remaining notes are on the crystal's structure and ground state.", "Without spin–orbit coupling, a narrow gap in r²SCAN+rVV10 of a compound of Sb, Te, Hg or Tl can be too wide as well as too narrow."], "caution": "Some of these results are doubtful; see the notes after them.", "values": {"net_doping_per_cm3": [1e+18, 1e+19, 1e+20, 1e+21], "seebeck_coefficient_microvolt_per_K": {"300 K": [-342, -172, -71, -37], "600 K": [-474, -286, -143, -71], "900 K": [-538, -372, -206, -98]}, "seebeck_coefficient_with_scattering_by_density_of_states_microvolt_per_K": {"300 K": [-262, -94, -16, -4], "600 K": [-369, -182, -48, -5], "900 K": [-433, -249, -87, -10]}, "seebeck_coefficient_by_axis_microvolt_per_K": {"best conducting": {"300 K": [-342, -172, -68, -40], "600 K": [-471, -282, -134, -78], "900 K": [-535, -361, -192, -108]}, "second": {"300 K": [-340, -170, -69, -31], "600 K": [-472, -284, -142, -60], "900 K": [-549, -373, -208, -85]}, "third": {"300 K": [-341, -172, -83, -40], "600 K": [-489, -302, -168, -76], "900 K": [-519, -400, -234, -104]}}, "conductivity_over_relaxation_time_1e18_per_ohm_m_s": {"300 K": [0.11, 1.1, 9.3, 62], "600 K": [0.1, 0.98, 8.6, 60], "900 K": [0.092, 0.86, 7.8, 56]}, "conductivity_over_relaxation_time_by_axis_1e18_per_ohm_m_s": {"best conducting": {"300 K": [0.16, 1.5, 13, 71], "600 K": [0.14, 1.4, 12, 69], "900 K": [0.12, 1.1, 10, 66]}, "second": {"300 K": [0.13, 1.3, 10, 70], "600 K": [0.11, 1.1, 9.6, 67], "900 K": [0.1, 0.97, 8.8, 62]}, "third": {"300 K": [0.052, 0.5, 4.4, 45], "600 K": [0.048, 0.47, 4.6, 43], "900 K": [0.05, 0.46, 4.5, 40]}}, "undoped_seebeck_coefficient_microvolt_per_K": {"600 K": -282, "900 K": -201}, "undoped_seebeck_coefficient_with_scattering_by_density_of_states_microvolt_per_K": {"600 K": -681, "900 K": -426}, "undoped_seebeck_coefficient_by_axis_microvolt_per_K": {"best conducting": {"600 K": -488, "900 K": -326}, "second": {"600 K": -1, "900 K": -10}, "third": {"600 K": -382, "900 K": -291}}, "undoped_conductivity_over_relaxation_time_1e18_per_ohm_m_s": {"600 K": 0.00067, "900 K": 0.025}, "undoped_conductivity_over_relaxation_time_by_axis_1e18_per_ohm_m_s": {"best conducting": {"600 K": 0.00081, "900 K": 0.03}, "second": {"600 K": 0.00075, "900 K": 0.028}, "third": {"600 K": 0.00046, "900 K": 0.018}}, "undoped_carriers_of_each_sign_per_cm3": {"600 K": 4500000000000000.0, "900 K": 1.9e+17}, "fermi_level_above_the_conduction_band_bottom_eV": {"300 K": [-0.03, 0.05, 0.19, 0.47], "600 K": [-0.13, -0.01, 0.16, 0.45], "900 K": [-0.27, -0.09, 0.12, 0.42]}, "conductivity_mass_in_electron_masses": {"300 K": [0.25, 0.26, 0.3, 0.45], "600 K": [0.28, 0.29, 0.33, 0.47], "900 K": [0.32, 0.33, 0.36, 0.5]}, "seebeck_mass_in_electron_masses": {"300 K": [0.31, 0.35, 0.52, 1.2], "600 K": [0.43, 0.45, 0.61, 1.2], "900 K": [0.59, 0.6, 0.73, 1.2]}, "highest_power_factor_over_relaxation_time_1e10_W_per_m_K2_s": {"300 K": 8.4, "600 K": 30, "900 K": 54}, "doping_at_that_power_factor_per_cm3": {"300 K": 1e+21, "600 K": 1e+21, "900 K": 9e+20}, "seebeck_coefficient_at_that_power_factor_microvolt_per_K": {"300 K": -37, "600 K": -71, "900 K": -105}, "with_a_coefficient_of_at_least_100_microvolt_per_K": {"highest_power_factor_over_relaxation_time_1e10_W_per_m_K2_s": {"300 K": 4.3, "600 K": 25}, "doping_at_that_power_factor_per_cm3": {"300 K": 4e+19, "600 K": 3e+20}, "seebeck_coefficient_at_that_power_factor_microvolt_per_K": {"300 K": -101, "600 K": -100}}, "gap_of_these_bands_eV": 0.93}, "structure": {"cell": {"a": 12.817, "b": 4.022, "c": 7.246, "beta": 116.95}, "sites": [["In", "2a", 0, 0, 0], ["In", "2a", 0.2284, 0, 0.6379], ["Sb", "2a", 0.2304, 0, 0.0294], ["Sb", "2a", 0.8893, 0, 0.2636], ["S", "2a", 0.4455, 0, 0.7499], ["S", "2a", 0.6428, 0, 0.4222]], "relaxed_in": "r²SCAN+rVV10", "starting_structure": "a calculated one from the Alexandria database"}, "ground_state": {"method": "r²SCAN+rVV10", "program": "dft", "energy_above_hull_meV_per_atom": 70, "magnetic_order": "none"}, "notes_on_the_results": {"notes": ["The undoped crystal's own electrons and holes change the coefficient by 10 μV/K or more up to 10¹⁸ per cm³ at 900 K, and the second set's often at heavier doping and lower temperature too. Those values hang on the gap, and on giving electrons and holes the same relaxation time. r²SCAN usually makes a gap too narrow. HSE06 gives these bands a gap of 1.22 eV.", "The bands have a gap of 0.93 eV, against a gap of 0.99 eV without spin–orbit coupling.", "Within 0.3 eV of their bottom, the conduction bands have minima at a point near k = (0.6, 0, 0.05) (2 valleys, in one spin–orbit branch), at a point near k = (0.6, 0, 0.05) (2 valleys, in one spin–orbit branch, 0.07 eV higher), at a point near k = (1, 0.42, −0.5) (2 valleys, in one spin–orbit branch, 0.23 eV higher) and at a point near k = (0.01, 0.26, 0) (2 valleys, in one spin–orbit branch, 0.24 eV higher). Here k is in the reciprocal axes of the conventional cell. Valleys with a barrier of under 15 meV between them count as one. Where the coupling parts the spins, a valley that is named for a point may lie beside it.", "The undoped values hang on the gap, and the coefficient above all on the assumption that electrons and holes have the same relaxation time. At 600 K they hold only for a perfect crystal, since a real one's defects can outnumber so few carriers. At 300 K the gap is too wide for the sums to give them.", "The highest power factor is sought among the dopings of 10¹⁷ to 10²¹ per cm³ that give the coefficient the carriers' own sign, and leave the Fermi level within 0.5 eV of the gap. At 300 and 600 K it is still rising at one of those limits. At 300 and 600 K its coefficient is under 100 μV/K in size, so the carriers' own conduction of heat would leave a poor thermoelectric.", "The remaining notes are on the crystal's structure and ground state.", "The crystal lies 70 meV per atom above another structure of this formula, one from our own calculations in space group Pnma."]}, "run_times": {"this_property": ["r²SCAN single point, 2 runs (6 atoms): 7 s (60 k-points) and 18 s (240 k-points) on 4 vCPUs (AMD EPYC).", "r²SCAN single point with band energies, 4 runs (6 atoms, 60 k-points): from 9 s (bands at 11 k-points) to 14 s (bands at 117 k-points) on 4 vCPUs (AMD EPYC), summing to 43 s.", "r²SCAN+SOC single point with band energies, 3 runs (6 atoms, 60 k-points): from 19 s (bands at 69 k-points) to 39 s (bands at 262 k-points) on 16 vCPUs (AMD EPYC), summing to 95 s.", "BoltzTraP2, band interpolation and Boltzmann transport (6 atoms, 12 bands, 544 irreducible k-points): 9 s on 4 vCPUs (AMD EPYC).", "BoltzTraP2, band interpolation and search for valleys (6 atoms, 12 bands, 544 irreducible k-points): 5 s on 4 vCPUs (AMD EPYC).", "Together these used 31 vCPU-minutes."]}}